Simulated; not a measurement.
{"formula": "LaNiCN", "space_group": "P4/nmm", "property": "relaxed structure and formation energy", "method": {"name": "r²SCAN", "program": "dft", "known_error": "On magnetic metals in our tests, it missed measured formation enthalpies by 0.08 eV per atom and volumes by 2% on average. Its competing phases and elements may have used any of our builds. Put on one zero, their energies agreed within 0.13 meV per atom in nine of ten, but about one magnetic run in fifty ended in another state."}, "notes": ["The hull is built from a list of measured and predicted phases of these elements, in the same method. Most of those were relaxed by a learned potential and then loosely by DFT, which in a few left the potential's cell as it was.", "In our tests the cohesive energies of 22 transition metals missed by 0.4 eV per atom on average, and a compound carries its elements' errors in proportion.", "The states at the Fermi level are averaged over about 0.1 eV.", "Our list of phases has no other structure of this formula, so none was compared."], "caution": "Some of these results are doubtful; see the notes after them.", "values": {"formation_energy_eV_per_atom": -0.611, "energy_above_hull_meV_per_atom": 171, "cohesive_energy_eV_per_atom": 5.86, "band_gap_eV": 0.0, "states_at_fermi_level_per_eV_per_atom": 0.33, "unenhanced_sommerfeld_coefficient_mJ_per_K2_per_mol_of_atoms": 0.79, "density_g_per_cm3": 7.42, "volume_Å3_per_atom": 12.51, "magnetic_order": "antiferromagnetic", "kind_of_order_is_decided_in_this_method": true, "net_moment_μB_per_formula_unit": 0.0, "dimensions_of_bonding": 3, "is_polar": false, "nearest_neighbours_Å": {"C–N": 1.39, "Ni–C": 2.16, "La–N": 2.58}, "neighbours": {"La": "5 N (4 at 2.58 and 1 at 2.59 Å), 4 C at 2.86 Å, 4 Ni at 3.02 Å and 8 La (4 at 3.65 and 4 at 3.75 Å) [1 more C at 3.56 Å]", "Ni": "4 C at 2.16 Å, 4 Ni at 2.58 Å and 4 La at 3.02 Å [NiC₄ tetrahedron, angles 107 to 115°]", "C": "1 N at 1.39 Å, 4 Ni at 2.16 Å and 4 La at 2.86 Å", "N": "1 C at 1.39 Å and 5 La (4 at 2.58 and 1 at 2.59 Å)"}, "lowest_mixture_of_other_formulas": [{"formula": "La2NiN2", "space_group": "I4/mmm", "share_of_atoms": 0.625, "formation_energy_eV_per_atom": -1.252, "structure_is_from": "Alexandria"}, {"formula": "C", "share_of_atoms": 0.25}, {"formula": "Ni", "share_of_atoms": 0.125}], "energy_above_that_mixture_meV_per_atom": 171}, "structure": {"origin_choice": 2, "cell": {"a": 3.645, "c": 7.534}, "sites": [["La", "2c", 0.25, 0.25, 0.3191], ["Ni", "2a", 0.75, 0.25, 0], ["C", "2c", 0.25, 0.25, 0.8467], ["N", "2c", 0.25, 0.25, 0.6625]], "relaxed_in": "r²SCAN", "before_relaxation": {"source": "a guess, made by putting other elements into a structure that a learned potential had relaxed, and scaling its cell", "space_group": "P4/nmm", "origin_choice": 2, "cell": {"a": 3.579, "c": 7.774}, "sites": [["La", "2c", 0.25, 0.25, 0.3389], ["Ni", "2a", 0.75, 0.25, 0], ["C", "2c", 0.25, 0.25, 0.8487], ["N", "2c", 0.25, 0.25, 0.6357]]}}, "notes_on_the_results": {"notes": ["DFT reaches this structure both by itself and after a learned potential has taken the relaxation's first steps. No distortion of lower symmetry was looked for, except any that an order of spins or orbitals brings, so the crystal may be unstable against one.", "Through its 5 N, La shares edges with 8 La, and corners with 4 La (La–N–La 174°). That count leaves out Ni and C.", "The formation energy is relative to double hcp La, ferromagnetic fcc Ni, graphite and N₂ molecules.", "DFT often gives a metal weak moments that the real one lacks, so this one's may not be real."]}, "run_times": {"relaxation_and_ground_state": ["The learned potential PET-OMat, first guess at the structure, which DFT may not use (8 atoms): 8 s on 4 vCPUs (AMD EPYC).", "r²SCAN single point, 13 runs: from 7 s (8 atoms, 100 k-points, spin-polarised) to 22 s (8 atoms, 968 k-points, spin-polarised) on 4 vCPUs (AMD EPYC), summing to 2.9 min.", "r²SCAN single point, 5 runs (spin-polarised): from 8 s (16 atoms, 484 k-points) to 26 s (32 atoms, 128 k-points, light settings) on 16 vCPUs (AMD EPYC), summing to 78 s.", "r²SCAN relaxation, 2 runs (spin-polarised): 6 s (8 atoms, 384 k-points, 5 steps) and 12 s (16 atoms, 196 k-points, 3 steps) on 16 vCPUs (AMD EPYC).", "r²SCAN relaxation, 2 runs (8 atoms, 144 k-points, spin-polarised, 7 steps): 19 to 21 s each on 4 vCPUs (AMD EPYC).", "r²SCAN single point (8 atoms, 294 k-points, spin-polarised, light settings): 80 s on 4 vCPUs (AMD EPYC).", "r²SCAN single point with band energies (16 atoms, 484 k-points, bands at 123 k-points, spin-polarised): 24 s on 16 vCPUs (AMD EPYC).", "Together these used 52 vCPU-minutes."]}}